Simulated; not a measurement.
{"formula": "LuSI", "space_group": "Pmmn", "property": "refractive index and optical absorption", "method": {"name": "r²SCAN+rVV10 by independent particles, moved to HSE06's gap, without excitons, local fields, phonons or spin–orbit coupling", "program": "dft", "known_error": "In our tests on 54 crystals with direct gaps over 1.2 eV, it missed the refractive index measured below the gap by 3% on average, while Abbe numbers were about a quarter too high, and absorption near the edge was often only half the measured."}, "notes": ["Local fields would lower the index and the absorption most for light polarised perpendicular to its layers. In our tests on four layered semiconductors, that index less the one within the layers was 0.2 to 0.6 too high, so a large birefringence may be half the real one, and a small one many times too small or of the wrong sign. If p, d or f levels of I form a band edge, spin–orbit coupling mixes them, which can brighten a weak or forbidden transition, though not one that parity forbids, and can shrink the spread between polarisations.", "The onsets share the error of HSE06's gap. In our tests on 150 semiconductors to which it gave 1 to 4 eV, HSE06 missed the measured gap by 0.3 eV on average, and was up to about 1 eV too narrow in ionic ones.", "The remaining notes are on the crystal's structure and ground state.", "The gap in r²SCAN+rVV10 is typically 20 to 30% too narrow, by our tests.", "With spin–orbit coupling a gap in r²SCAN+rVV10 is usually too narrow, so it needn't be nearer the real one than the gap without."], "caution": "Some of these results are doubtful; see the notes after them.", "structure": {"origin_choice": 2, "cell": {"a": 4.053, "b": 5.239, "c": 9.077}, "sites": [["Lu", "2a", 0.25, 0.25, 0.1178], ["S", "2b", 0.25, 0.75, 0.075], ["I", "2b", 0.25, 0.75, 0.6433]], "relaxed_in": "r²SCAN+rVV10", "starting_structure": "a guess, made by putting other elements into another crystal's structure, and relaxing or resizing it with learned potentials"}, "values": {"refractive_index_at_long_wavelengths": 2.21, "electronic_permittivity": 4.87, "refractive_index_at_589_nm": 2.31, "refractive_index_at_589_nm_by_polarisation": {"along a": 2.38, "along b": 2.29, "along c": 2.26}, "birefringence_at_long_wavelengths": 0.095, "birefringence_at_589_nm": 0.12, "abbe_number": 16, "onset_of_direct_absorption_at_1_per_μm_eV": 3.88, "onset_above_band_gap_eV": 0.47, "onset_of_direct_absorption_at_10_per_μm_eV": 4.07, "direct_absorption_at_589_nm_per_μm": 0, "efficiency_of_an_ideal_solar_cell_0.5_μm_thick_by_direct_absorption_percent": 0.2}, "ground_state": {"method": "r²SCAN+rVV10", "program": "dft", "energy_above_hull_meV_per_atom": 0, "magnetic_order": "none"}, "notes_on_the_results": {"notes": ["Every transition is moved up by 0.59 eV, which makes the least direct gap 3.41 eV, as in HSE06. That is also its band gap.", "The transition across r²SCAN+rVV10's least direct gap, at Γ, is forbidden or nearly so: its Kane energy 2|p|²/m is under 0.01 eV. The first transition at that point whose mean Kane energy is 1 eV or more lies 0.43 eV higher.", "Direct absorption that is under 1 per μm, but can still matter in a thick piece, begins at the least direct gap of 3.41 eV.", "Some polarisation reaches 1 per μm at 3.85 eV, and at 4.00 eV all of them do, a spread of 0.15 eV. By axis, it is first reached at 4.00 eV along a, 3.85 eV along b and 4.00 eV along c.", "Up to 10 eV, the mean ε₂, smoothed by 0.1 eV, has peaks of 6.8 at 4.7 eV, 6.3 at 6.2 eV and 7.1 at 8.1 eV.", "Spin–orbit coupling, which is left out, narrows the least direct gap by 0.20 eV, and may move the onsets by as much.", "The remaining notes are on the crystal's structure and ground state.", "Learned potentials relaxed some other structures of this formula and put them higher, and DFT didn't calculate them, so one may still be lower."]}, "run_times": {"this_property": ["HSE06 single point with band energies (6 atoms, 64 k-points, bands at 3 k-points): 18 s on 16 vCPUs (Intel Xeon).", "r²SCAN+rVV10 single point with independent-particle optics (6 atoms, 80 k-points, 40-point k-mesh for the optics, 92 bands, k·p interpolation between the k-points): 71 s on 4 vCPUs (Intel Xeon).", "r²SCAN+rVV10 single point with independent-particle optics (6 atoms, 80 k-points, 1 k-point for the optics, 25 empty bands): 32 s on 4 vCPUs (Intel Xeon).", "Together these used 12 vCPU-minutes."]}}